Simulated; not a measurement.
{"formula": "LiN3", "space_group": "C2/m", "property": "the elastic constants, and the bulk, shear and Young's moduli", "method": {"name": "small strains, starting from the crystal as relaxed in rev-vdW-DF2", "program": "VASP 6.6.1", "run_in": "rev-vdW-DF2", "as_run": ["VASP strained the relaxed crystal, in rev-vdW-DF2."], "by_quantity": ["bulk modulus: rev-vdW-DF2, Hill's mean"], "in_general": "The cell is strained slightly along each independent direction, its atoms are relaxed, and the elastic constants are read from the stresses, in the ground state's own method and magnetic order. The moduli are Hill's means for a dense polycrystal at 0 K. They say how a perfect crystal gives at first, and nothing of when it yields or breaks. Our DFT code, VASP or ABINIT gives the forces and stresses, and our own scripts fit the constants to them. Outside our DFT code they also relax the atoms, and they correct VASP's stress for its cutoff."}, "notes": ["VASP strained the relaxed crystal, in rev-vdW-DF2."], "caution": "Some of these results are doubtful; see the notes after them.", "structure": {"cell": {"a": 5.538, "b": 3.29, "c": 4.868, "beta": 104.87}, "sites": [["Li", "2a", 0, 0, 0], ["N", "2d", 0, 0.5, 0.5], ["N", "4i", 0.385, 0, 0.2595]], "relaxed_in": "rev-vdW-DF2", "starting_structure": "a calculated one from the Materials Project"}, "values": {"bulk_modulus_in_GPa": 38, "shear_modulus_in_GPa": 15, "Young's_modulus_in_GPa": 39}, "notes_on_the_results": {"notes": ["Elastic constants in GPa (atoms relaxed under strains of about 1%, x along a and y in the plane of a and b): C₁₁ = 69.9, C₁₂ = 19.9, C₁₃ = 14.4, C₂₂ = 57.3, C₂₃ = 20.5, C₃₃ = 145, C₄₄ = 2.3, C₅₅ = 23.6, C₆₆ = 21.3, C₁₅ = 10.4, C₂₅ = 2.4, C₃₅ = 28.4, C₄₆ = −4.1.", "A polycrystal, by Hill's mean: bulk modulus 37.8 GPa, shear modulus 14.8 GPa, Young's modulus 39.4 GPa, Poisson's ratio 0.33. The crystal is so anisotropic that the mean is only a rough guide, since Reuss's and Voigt's bounds put the shear modulus between 5.7 and 23.9 GPa."]}, "run_times": {"this_calculation": ["The learned potential PET-OMat, finite-difference Hessian to precondition DFT's relaxation, 9 runs (4 atoms): 11 to 13 s each on 4 vCPUs, summing to 1.8 min.", "VASP, rev-vdW-DF2 relaxation in a fixed cell for the elastic constants, 9 runs (4 atoms, 405 k-points): from 27 s (2 steps) to 4.4 min (5 steps) on 16 vCPUs, summing to 14 min.", "Together these used 3.9 vCPU-hours."]}}